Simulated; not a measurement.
{"formula": "Na2MgZnSb2", "space_group": "Ibam", "property": "Bader charges", "method": {"name": "r²SCAN+rVV10, with Bader's analysis of the density", "program": "our DFT code", "known_error": "In our tests on over 100 crystals, our DFT code's and VASP's mean charges of an element differed by 0.01 e in the median, and by about 0.3 e at most, in perchlorates, where our DFT code's match a calculation with all the electrons."}, "notes": ["A Bader charge is not an oxidation state: in a salt it's usually smaller, and in an alloy it also counts how the atoms share the space.", "Our own script averages the atoms' charges, and gives any maximum of the density on a bond between two like atoms of a non-metal or metalloid to those atoms.", "The values leave out spin–orbit coupling.", "The remaining notes are on the crystal's structure and ground state.", "Without spin–orbit coupling, a narrow gap in r²SCAN+rVV10 of a compound of Sb, Te, Hg or Tl can be too wide as well as too narrow.", "With spin–orbit coupling a gap in r²SCAN+rVV10 is usually too narrow, so it needn't be nearer the real one than the gap without."], "values": {"mean_charges_e": {"Na": 0.83, "Mg": 1.55, "Zn": 0.25, "Sb": -1.73}, "mean_basin_volumes_Å3": {"Na": 10.7, "Mg": 7.1, "Zn": 18.2, "Sb": 52.8}}, "structure": {"cell": {"a": 6.289, "b": 15.033, "c": 6.448}, "sites": [["Na", "8j", 0.2462, 0.3237, 0], ["Mg", "4a", 0, 0, 0.25], ["Zn", "4b", 0.5, 0, 0.25], ["Sb", "8j", 0.2395, 0.6123, 0]], "relaxed_in": "r²SCAN+rVV10", "starting_structure": "a calculated one from the Alexandria database"}, "ground_state": {"method": "r²SCAN+rVV10", "program": "our DFT code", "energy_above_hull_meV_per_atom": 9, "magnetic_order": "none"}, "run_times": {"this_property": ["Our DFT code, r²SCAN+rVV10 single point with Bader charges (12 atoms, 128 k-points): 65 s on 4 vCPUs (Intel Xeon)."]}}